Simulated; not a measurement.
{"formula": "CuAl3P2Se2", "space_group": "P-4m2", "property": "point defect", "of": {"defect": "Cu vacancy"}, "method": {"name": "DD-RSH-CAM supercell at one k-point, with the atoms held where r²SCAN left them after a search in PBEsol, and corrected for its size", "program": "VASP 6.6.1, with our DFT code for the band gap and the permittivities, and pydefect 0.10.1 for the correction"}, "notes": ["Charges from +1 to −1 were calculated, in a supercell of 64 atoms whose images lie 11.0 Å apart. There, at one mean-value k-point, away from Γ, VASP relaxed six defect structures with PBEsol, and then, with r²SCAN, the best at each charge that the defect held. A relaxation stops, often at its first step in the second functional, once it is predicted to gain under 4 meV more in the first or 8 meV in the second, and that gain is counted. One that runs out of steps may have up to 50 meV left. The size correction (after Kumagai and Oba) uses a static permittivity of 9.1 to 9.2 by axis.", "A shallow level's depth isn't the hybrid's own, since the model takes its mass and permittivity from the study in r²SCAN.", "The remaining notes are on the crystal's structure and ground state.", "r²SCAN puts Cu's and Ag's filled d levels too high, so such a compound's gap is typically 0.6 to 1.1 eV too narrow, and can close."], "caution": "Some of these results are doubtful; see the notes after them.", "values": {"host_band_gap_eV": 2.4, "stable_charges": [0, -1], "transition_levels": [{"charges": "0/-1", "above_valence_band_eV": 0.18, "below_conduction_band_eV": 2.22, "kind": "shallow acceptor"}]}, "structure": {"cell": {"a": 3.891, "c": 11.126}, "sites": [["Cu", "1a", 0, 0, 0], ["Al", "1d", 0, 0, 0.5], ["Al", "2f", 0.5, 0.5, 0.2558], ["P", "2g", 0, 0.5, 0.3773], ["Se", "2g", 0, 0.5, 0.8731]], "relaxed_in": "r²SCAN", "starting_structure": "a calculated one, made by putting other elements into a structure from the Materials Project or the Crystallography Open Database and relaxing it with the learned potential PET-OMat"}, "ground_state": {"method": "r²SCAN", "program": "our DFT code", "energy_above_hull_meV_per_atom": 6, "magnetic_order": "none"}, "notes_on_the_results": {"notes": ["VASP then ran DD-RSH-CAM on two of the defect's structures and on the perfect cell, with the atoms held. Those are the states that were stable in r²SCAN or might become so, and the hybrid hasn't tested any other charge. The valence-band top is the perfect cell's highest level, moved by r²SCAN's step from its k-point to the true top, and the gap of 2.4 eV is DD-RSH-CAM's by our DFT code. DD-RSH-CAM's share of exact exchange falls from 100% at short range to 14% at long range, which is the inverse of the crystal's electronic permittivity, and is half way between at 0.4 Å. In our tests DD-RSH-CAM gives Cu₂O its measured gap, but makes those of CuCl, CuBr and CuI 0.5 to 0.8 eV too wide.", "As the Fermi level rises through the gap, the defect's charge goes from 0 to −1. (0/−1) is shallow: no deeper state of its hole was found, and a hydrogen-like model with a calculated band mass of 1.1 free-electron masses binds it by roughly 0.18 eV. No positive state was found to be stable in the gap.", "Counting from the valence-band top, the study from r²SCAN's energies, in HSE06's gap of 1.9 eV, has (0/−1) shallow, about 0.18 eV from the valence-band top by a hydrogen-like model.", "At a charge of −1, its 4 nearest Se (at first 2.40 Å away) move about 0.1 Å inwards.", "In DD-RSH-CAM some of the charge is in a band at a charge of 0, so that state is left out.", "These further numbers aren't settled. A state at a charge of 0 isn't counted, since some of the charge is in a band. If it is counted, then by DD-RSH-CAM's own states, at 0 and −1, (0/−1) lies 0.35 eV above the valence-band top. The energy of so spread a hole depends on the cell. At its one k-point, the perfect crystal's highest filled level lies 0.06 eV below the valence-band top, and the hole gains up to 0.23 eV by exchange with itself."], "on_the_method": {"known_error": "This sort of defect wasn't checked systematically, but donors' levels deeper than 0.1 eV were 0.4 eV from measured ones on average, and anion vacancies' 0.2 eV."}}, "run_times": {"this_property": ["Our DFT code, r²SCAN DFPT permittivity and Born charges with their ground state (8 atoms, 128 k-points, further k-points of its own for the field's response): 25 s on 16 vCPUs (AMD EPYC).", "Our DFT code, RPA@r²SCAN dielectric matrix at one q-point with its ground state (8 atoms, 4 k-points, 703 empty bands, 150 eV screening cutoff): 12 s on 16 vCPUs (AMD EPYC).", "Our DFT code, DD-RSH-CAM single point (8 atoms, 147 k-points): 61 s on 16 vCPUs (AMD EPYC).", "Our DFT code, DD-RSH-CAM's screened stand-in single point with band energies (8 atoms, 147 k-points, bands at 3 k-points): 73 s on 16 vCPUs (AMD EPYC).", "Our DFT code, r²SCAN single point (8 atoms, 50 k-points): 7 s on 4 vCPUs (AMD EPYC).", "Our DFT code, HSE06 single point with band energies (8 atoms, 147 k-points, bands at 3 k-points): 71 s on 16 vCPUs (AMD EPYC).", "Our DFT code, r²SCAN single point with band energies (8 atoms, 128 k-points, bands at 4 k-points): 8 s on 4 vCPUs (AMD EPYC).", "Our DFT code, r²SCAN DFPT Γ-point phonons, permittivity and Born charges with their ground state (8 atoms, 128 k-points, further k-points of its own for the field's response): 35 s on 16 vCPUs (AMD EPYC).", "pydefect, finite-size charge corrections, 6 runs: 2 s each on 4 vCPUs, summing to 12 s.", "Its runs, timed or not, include those on the perfect crystal, and the semilocal search for the defect's structures."]}}